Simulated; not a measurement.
{"material": "amorphous Al₃₁Ti₂₄B₂₃Si₂₂ oxide", "nominal_atomic_percent": {"Al": 11.36, "B": 8.42, "O": 63.37, "Si": 8.06, "Ti": 8.79}, "how_its_cells_were_made": "The learned potential PET-MAD-S 1.6 cooled 6 melts of about 100 atoms (starting temperature 3600 to 4200 K) at 99 to 120 K/ps, with its pressure corrected to DFT's, to 45% of their starting temperature, and then to 300 K in a few ps. VASP, in r²SCAN+rVV10 without spin, then relaxed each glass's atoms and volume at 0 K. Springs kept the hot anions from pairing. So fast a quench leaves more disorder than a real glass has, and the composition may really crystallise or unmix.", "cell": "Number 4 of 6. One cell's values scatter about the glass's.", "atoms_in_the_cell": {"Al": 12, "B": 8, "O": 64, "Si": 8, "Ti": 9}, "structure": {"method": "A learned potential's quench, last relaxed in r²SCAN+rVV10 by our DFT code.", "cubic_cell_side_angstrom": 10.721, "positions_angstrom": {"Al": [[2.76, 4.75, 7.93], [8.18, 2.26, 8.84], [1.84, 0.41, 0.95], [10.68, 2.02, 2.86], [7.0, 8.47, 1.3], [2.95, 9.53, 8.74], [4.79, 7.08, 8.31], [2.58, 2.63, 6.37], [2.69, 8.24, 5.52], [3.76, 1.88, 9.21], [2.34, 3.05, 0.86], [10.68, 7.43, 2.7]], "B": [[7.03, 6.78, 9.83], [2.77, 7.56, 2.29], [8.77, 5.69, 5.84], [7.66, 10.49, 7.58], [1.65, 10.38, 3.72], [4.34, 1.1, 4.63], [0.25, 2.31, 9.29], [10.14, 4.57, 2.66]], "O": [[2.12, 10.35, 2.49], [1.11, 3.12, 10.02], [3.22, 5.06, 9.88], [9.56, 4.0, 1.35], [1.4, 7.34, 6.2], [5.9, 7.97, 7.29], [9.78, 3.0, 9.18], [9.15, 5.45, 9.84], [7.55, 7.17, 0.29], [3.81, 1.46, 5.87], [5.69, 9.25, 0.5], [3.86, 8.35, 2.37], [3.83, 6.0, 7.44], [4.98, 10.63, 4.79], [2.97, 2.96, 8.06], [1.23, 9.33, 8.52], [6.69, 4.39, 0.75], [4.13, 3.57, 1.43], [5.8, 6.18, 9.61], [8.51, 0.63, 8.22], [2.73, 9.87, 10.66], [7.73, 2.05, 10.56], [8.9, 1.85, 2.56], [1.67, 7.39, 3.0], [7.82, 7.18, 8.75], [2.99, 1.61, 0.04], [9.43, 9.21, 9.78], [6.37, 0.08, 7.31], [2.9, 6.96, 0.94], [3.86, 7.05, 4.94], [7.15, 8.17, 2.99], [3.51, 9.11, 6.93], [0.72, 6.2, 10.22], [0.48, 1.07, 8.87], [6.67, 2.41, 5.3], [0.52, 0.65, 3.98], [8.2, 9.26, 7.25], [10.38, 8.02, 0.99], [0.09, 0.02, 0.74], [5.14, 2.96, 9.61], [4.76, 4.47, 3.8], [9.29, 1.72, 5.22], [1.56, 4.64, 1.15], [2.83, 4.28, 5.91], [1.1, 5.2, 7.87], [9.8, 8.65, 3.6], [7.38, 3.26, 7.72], [3.86, 0.34, 8.39], [5.73, 4.74, 6.33], [10.5, 10.42, 6.45], [3.88, 8.12, 9.38], [10.29, 7.3, 8.07], [8.44, 9.67, 1.54], [1.31, 2.01, 1.79], [10.11, 5.71, 5.96], [8.03, 6.84, 6.11], [4.15, 1.86, 3.52], [1.02, 2.03, 6.15], [6.45, 2.59, 2.63], [10.66, 3.66, 3.47], [2.06, 9.7, 4.78], [8.16, 4.53, 5.48], [7.82, 10.48, 4.1], [9.98, 5.87, 2.76]], "Si": [[4.91, 3.17, 2.88], [2.14, 5.78, 0.15], [0.45, 6.37, 6.98], [9.83, 9.52, 0.62], [10.71, 1.0, 5.55], [7.48, 7.8, 7.25], [6.96, 3.72, 6.25], [8.34, 9.21, 3.27]], "Ti": [[7.8, 2.97, 1.3], [9.76, 7.19, 9.74], [5.15, 4.39, 10.59], [7.84, 1.57, 4.15], [4.25, 5.37, 5.4], [4.7, 10.5, 6.64], [10.47, 4.45, 10.48], [10.46, 10.18, 8.26], [4.0, 8.72, 0.53]]}}, "density": {"method": "The volume that VASP's r²SCAN+rVV10 gave after the learned potential's quench.", "known_error": "It was 4% from the measured density (root mean square) in 45 oxide glasses and dense films.", "g_per_cm3": 2.82}, "thermal_conductivity": {"method": "Calculated by the harmonic theory of Allen and Feldman, in r²SCAN+rVV10 without spin, by our plane-wave PAW DFT code. That relaxed the cell's atoms again at its volume, to 0.003 eV/Å, and found its force constants by perturbation theory, at 500 eV and Γ. They were interpolated to 4×4×4 wavevectors, with the long-ranged forces of the Born charges. A mode's diffusivity sums its couplings to the others by the heat flux, and we gave that sum's delta function a Gaussian's standard deviation of 1.5 meV, which is four spacings of the lower half of the modes. The modes have Bose–Einstein statistics, and the structure is frozen at every temperature. Anharmonicity, the long free paths of sound waves, any electrons' heat and a film's interfaces are left out.", "known_error": "It usually reads low, and it failed its check on films. For about 55 bulk oxide glasses at room temperature, it gave a median 0.8 of the measured value, and 0.65 to 1.1 for eight in ten. About a quarter of those were measured as diffusivities, which we multiplied by our own heat capacities. For 19 oxide and nitride films the median was 0.8 too, but that range was 0.5 to 1.6, and it predicted the changes between one laboratory's films no better than assuming none. In–Zn and In–Ga–Zn oxides read 0.45 to 0.75, and no oxide of Hf or Zr could be checked. Other temperatures are nearly unchecked, and the cold values can be much lower still, as Si₃N₄'s was at 100 K.", "at_300_k_w_per_m_k": 0.888, "along_x_y_and_z_at_300_k_w_per_m_k": [0.93, 0.941, 0.792], "by_temperature_w_per_m_k": {"100 K": 0.417, "150 K": 0.596, "200 K": 0.725, "250 K": 0.818, "300 K": 0.888, "400 K": 0.98, "500 K": 1.04, "600 K": 1.07}}, "dielectric_response": {"method": "Perturbation theory in r²SCAN+rVV10 by our DFT code, on a shifted 2×2×2 mesh, with the ions' part from the harmonic modes at Γ. One soft mode can dominate that part in a cell.", "known_error": "These weren't themselves checked against measurements. In 356 oxide cells both constants were a median 2% above those of a method in VASP, whose static constant erred by about 25% against measured oxides. That one was 1.6 to 1.8 times too high for five of nine films with much La or Zr, and only 0.4 to 0.6 of the four highest measured constants, those of Nb₂O₅, SrTa₂O₆, LaLuO₃ and a bismuth borate.", "electronic_dielectric_constant": 3.0, "static_dielectric_constant": 7.66, "mean_born_charges_e": {"Al": 2.93, "B": 2.28, "O": -1.83, "Si": 3.4, "Ti": 4.07}}, "run_times": ["r²SCAN+rVV10 relaxation, perturbation theory with a field and Allen–Feldman sums in our DFT code (101 atoms): 361 s on 16 vCPUs (AMD EPYC)."]}